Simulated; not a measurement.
{"property": "formation energy and charge levels of a defect in a 2D semiconductor or insulator", "host": "monolayer TiS₃ (ZrSe₃ type)", "formula": "TiS3", "defect": "C on an outer site of S", "symbol": "C_S", "series": ["Atoms on an outer site of S, in monolayer TiS₃, with what is put in changing", "Monolayers with C on the site of an anion, with the host changing"], "method": "Plane-wave PAW DFT in our DFT code, on a free-standing monolayer that repeats only in its plane, with no symmetry and no vibrations. r²SCAN+rVV10 made 87 rough relaxations in a cell of 64 sites at one k-point, from different sites, remade bonds, random moves and net spins, and from the lowest neutral shapes among 120 relaxations in a learned potential. The search had no starts from the learned potential PET-MAD. In 3,051 other cases its starts gave a neutral form over 0.1 eV (4% of a typical gap) below the other first starts' in 1.0%, and such a form of another defect in 2.4%. That test covered only neutral states. r²SCAN+rVV10 relaxed the lowest few at each charge in the main cell of 192 sites at Γ, and HSE06, which has no dispersion here, relaxed the lowest few of those, and each charge's shape at the next. r²SCAN+rVV10 also tried HSE06's lowest. rev-vdW-DF2 relaxed only r²SCAN+rVV10's lowest, or failing that HSE06's. Each of these three functionals has its own lattice, which is held. Forces were brought under 0.025 eV/Å. The charges from −2 to +2 were tried. The screened hybrid is a single point on HSE06's structure. It is r²SCAN with a share of exact exchange that follows the sheet's calculated screening, from 8% at short range to 100% at long range. Spin–orbit coupling is only in the values that name it, which are single points with any moment along the normal. Each listed charge's lowest state in the main cell was tested by our DFT code's search for lower electronic states. A charged cell is corrected to a lone defect by our own form of the dielectric-slab correction (after Komsa and others, Phys. Rev. X 4, 031044), with r²SCAN+rVV10's static polarisabilities and the far atoms' potentials. The large cell has 320 sites.", "lab_check_and_known_error": "This kind missed its lab check for levels, sites and ionisation energies, and passed it for the type of doping. The levels were measured by tunnelling in Mo and W dichalcogenides on substrates, while these sheets are free, and are themselves uncertain by 0.1 to 0.35 eV. With spin–orbit shifts added, HSE06's one-electron levels missed 21 measured depths by 0.30 eV on average (14% of the gap, against a mark of 10%), mostly by being shallower, and ordered 87% of clearly different pairs rightly. Its charge transition levels missed 12 by 0.29 eV (15%), the screened hybrid's by 0.27 (14%), and both ordered only 55% rightly. HSE06 had the measured type of doping in 24 of 26 cases, and the site, shape or spin in 10 of 14, some of them measured on thicker crystals, and two hosts' ionisation energies missed by 3% on average. Before doubtful measurements were set aside those were 25 of 29, 10 of 15 and, for three hosts, 6%. No formation energy was checked against a measurement. In r²SCAN+rVV10, and mostly in Mo and W dichalcogenides, a cell about twice as large moved formation energies and levels by 0.02 eV on average (under 1% of the mean energy or gap), though a shallow carrier's can move by 0.2. In that functional VASP repeated 49 formation energies to 0.02 eV on average (0.7% of their mean size), and 99 levels to under 0.01 eV (0.3% of the gap). In 59 cases from across this kind, a search with three times the starts found an HSE06 state that was over 0.1 eV lower (4% of a typical gap) at 10 of 195 charges, by up to 0.85 eV, though at none in a Mo or W dichalcogenide.", "definitions": "A defect counts as named while its guests stay near their sites and no other atom leaves its own by most of a bond. Other defects of the same atoms, such as swaps, weren't searched in full. Charge transition levels are thermodynamic, between the lowest shapes and spins found at each charge, and include the weakly screened energy of charging a sheet in vacuum. Of the band gaps, only the screened hybrid's and G₀W₀'s have that energy too, so a level just beyond another method's edge (a negative depth) can be inside a free sheet's gap. The screened hybrid's depths can be a few tenths of an eV too large, as its gap is mostly wider than G₀W₀'s and lacks spin–orbit coupling. A substrate or a dielectric would narrow the gap, and make donors and acceptors shallower. A carrier spreads over the cell if its mean weight on the outer half of the atoms is over 60% of that on all. A charge that is only such a carrier isn't counted, and a method that doesn't hold a charge has no value for its levels. A defect that is positive at mid-gap acts as a donor, and one that is negative as an acceptor, while a neutral one may still be a deep trap. There two charges are given where a level lies within 0.1 eV, and a neutral defect's spread carrier counts as given up. The screening length is 2π times the in-plane polarisability. One-electron levels are Kohn–Sham eigenvalues above that method's valence band, aligned by the far atoms with no charge correction. They're among the ten bands on either side of the last filled one, less those that spread over the cell. Without spin or spin–orbit coupling each holds two electrons. HSE06's solid reservoirs have r²SCAN+rVV10's cells, which are scaled to its own minimum unless they hold layers, chains or molecules. In a limit that is rich in one of the host's elements, the monolayer sets the other's, and no further compound is considered. A method in which the monolayer is unstable against its elements has no such limits. Heights count from the bent sheet, and nearest atoms are in Å from the defect's middle, with z along the normal. Moments are Hirshfeld's. A small v is a vacancy.", "notes": ["In HSE06 and r²SCAN+rVV10 neutral C_S is metastable, since the same atoms are lower as another defect, which is described at the end. No barrier between them was calculated, and no other neutral value is of that form.", "At the charge -2, HSE06 didn't hold a further electron at the defect.", "In the screened hybrid the charge +1 is stable over less than 0.15 eV, which is within the method's error."], "host_values": {"lattice_constants_Å": {"HSE06": [3.395, 5.007], "r²SCAN+rVV10": [3.401, 5.007], "rev-vdW-DF2": [3.396, 4.993]}, "bonds_in_HSE06_Å": {"S–S": [2.03], "Ti–S": [2.44, 2.47, 2.66]}, "band_gap_eV": {"HSE06": 1.09, "screened hybrid": 1.51, "r²SCAN+rVV10": 0.52, "rev-vdW-DF2": 0.3, "r²SCAN+rVV10 with spin–orbit coupling": 0.52, "G₀W₀ from r²SCAN, on HSE06's structure": 1.37}, "valence_band_from_the_vacuum_eV": {"HSE06": -5.76, "screened hybrid": -6.03, "r²SCAN+rVV10": -5.59, "rev-vdW-DF2": -5.58, "r²SCAN+rVV10 with spin–orbit coupling": -5.59}, "static_screening_length_in_r²SCAN+rVV10_Å": 69.6, "formation_energy_eV_per_formula_unit": {"HSE06": -4.48, "r²SCAN+rVV10": -4.47, "rev-vdW-DF2": -4.16}}, "formation_energy_when_neutral_eV": {"caution": "Some of these results are doubtful; see the notes after them.", "from graphite and α-S": {"HSE06": 3.45, "r²SCAN+rVV10": 3.47, "rev-vdW-DF2": 3.36, "r²SCAN+rVV10 in the large cell": 3.47}, "on the two limits": "They are lower bounds, since a guest's own compounds with the host's elements may form first, which can raise them by several eV.", "Ti-rich, with C from graphite": {"HSE06": 1.95, "r²SCAN+rVV10": 1.98, "rev-vdW-DF2": 1.97}, "S-rich, with C from graphite": {"HSE06": 3.45, "r²SCAN+rVV10": 3.47, "rev-vdW-DF2": 3.36}, "notes_on_the_results": {"caution": ["At the charge 0 the same atoms were 0.4 eV lower as another defect, in HSE06, which isn't counted."]}}, "charge_with_the_Fermi_level_at_mid_gap": {"HSE06": "0", "screened hybrid": "0", "r²SCAN+rVV10": "0", "rev-vdW-DF2": "0"}, "charges_stable_within_the_gap": {"HSE06": [0], "screened hybrid": [1, 0, -1]}, "charge_transition_levels": [{"transition": "(+2/+1)", "caution": "Some of these results are doubtful; see the notes after them.", "from_the_vacuum_eV": {"HSE06": -6.18, "screened hybrid": -6.26, "r²SCAN+rVV10": -6.29, "r²SCAN+rVV10 with spin–orbit coupling": -6.29, "r²SCAN+rVV10 in the large cell": -6.28}, "above_the_valence_band_eV": {"HSE06": -0.41, "screened hybrid": -0.23, "r²SCAN+rVV10": -0.7, "r²SCAN+rVV10 with spin–orbit coupling": -0.7, "r²SCAN+rVV10 in the large cell": -0.69}, "below_the_conduction_band_eV": {"HSE06": 1.5, "screened hybrid": 1.74, "r²SCAN+rVV10": 1.22, "r²SCAN+rVV10 with spin–orbit coupling": 1.22, "r²SCAN+rVV10 in the large cell": 1.21}, "notes_on_the_results": {"caution": ["At the charge +2 the same atoms were 0.8 eV lower as another defect, in r²SCAN+rVV10's rough search, which isn't counted."]}}, {"transition": "(+1/0)", "caution": "Some of these results are doubtful; see the notes after them.", "from_the_vacuum_eV": {"HSE06": -5.88, "screened hybrid": -5.91, "r²SCAN+rVV10": -5.9, "r²SCAN+rVV10 with spin–orbit coupling": -5.9, "r²SCAN+rVV10 in the large cell": -5.9}, "above_the_valence_band_eV": {"HSE06": -0.12, "screened hybrid": 0.12, "r²SCAN+rVV10": -0.32, "r²SCAN+rVV10 with spin–orbit coupling": -0.32, "r²SCAN+rVV10 in the large cell": -0.31}, "below_the_conduction_band_eV": {"HSE06": 1.21, "screened hybrid": 1.39, "r²SCAN+rVV10": 0.84, "r²SCAN+rVV10 with spin–orbit coupling": 0.84, "r²SCAN+rVV10 in the large cell": 0.83}, "notes_on_the_results": {"caution": ["At the charge 0 the same atoms were 0.4 eV lower as another defect, in HSE06, which isn't counted."]}}, {"transition": "(0/-1)", "caution": "Some of these results are doubtful; see the notes after them.", "from_the_vacuum_eV": {"HSE06": -4.61, "screened hybrid": -4.69, "r²SCAN+rVV10": -4.7, "r²SCAN+rVV10 with spin–orbit coupling": -4.7, "r²SCAN+rVV10 in the large cell": -4.68}, "above_the_valence_band_eV": {"HSE06": 1.16, "screened hybrid": 1.34, "r²SCAN+rVV10": 0.89, "r²SCAN+rVV10 with spin–orbit coupling": 0.89, "r²SCAN+rVV10 in the large cell": 0.91}, "below_the_conduction_band_eV": {"HSE06": -0.07, "screened hybrid": 0.17, "r²SCAN+rVV10": -0.37, "r²SCAN+rVV10 with spin–orbit coupling": -0.37, "r²SCAN+rVV10 in the large cell": -0.39}, "notes_on_the_results": {"caution": ["At the charge 0 the same atoms were 0.4 eV lower as another defect, in HSE06, which isn't counted."]}}], "agreement_of_the_methods": "HSE06, r²SCAN+rVV10 and rev-vdW-DF2 agree on the sign of the formation energy from the elements, and span 0.11 eV, or 3% of the largest. HSE06, screened hybrid, r²SCAN+rVV10 and rev-vdW-DF2 agree on its charge at mid-gap. From the vacuum, the 3 functionals' (+2/+1) levels span 0.11 eV, or 10% of HSE06's gap. From the vacuum, the 3 functionals' (+1/0) levels span 0.03 eV, or 3% of HSE06's gap. From the vacuum, the 3 functionals' (0/-1) levels span 0.09 eV, or 8% of HSE06's gap.", "states": [{"charge": 2, "method": "HSE06", "net_spin_μB": 0, "structure": "One S lies 0.33 Å inwards and 1.01 Å sideways from a site of S, with 1 C at 1.68 Å and 2 Ti at 2.49 and 2.56 Å. One C lies 1.97 Å inwards and 1.09 Å sideways from a site of S, with 2 S at 1.69 Å and 2 Ti at 1.95 and 2.50 Å. Those two sites are 2.03 Å apart, in one plane of atoms. Of the host's atoms, these have drawn together: Ti–Ti from 3.40 to 3.04 Å. Of the host's atoms, these have drawn apart: S–Ti from 2.44 to 3.34 Å.", "Bader_charges_e": ["S -0.07", "C -0.82"], "one_electron_levels_in_the_gap_eV": {"HSE06": ["0.87: empty, 70% on Ti, 30% on S", "1.07: empty, 43% on S, 31% on Ti, 26% on C"], "r²SCAN+rVV10 with spin–orbit coupling": ["0.33 (×2): empty"]}, "charge_correction_eV": 2.81, "nearest_atoms": ["S -0.22 0.00 2.44", "C 0.22 0.00 0.81", "S -0.57 0.00 -0.68", "Ti 2.10 0.00 1.34", "Ti -2.27 0.00 1.04", "S 1.53 -2.42 0.46", "S 1.53 2.43 0.47", "S -0.21 3.90 2.78", "S -0.21 -3.90 2.78", "S -1.92 -2.47 0.40", "S -1.92 2.48 0.40", "Ti -0.20 -2.56 -1.36", "Ti -0.20 2.56 -1.36", "S 3.41 0.00 -0.50", "S -3.65 1.01 2.70", "S -3.65 -1.01 2.70", "S 3.49 1.02 2.97", "S 3.49 -1.02 2.97"]}, {"charge": 1, "method": "HSE06", "net_spin_μB": 1, "structure": "One C lies 1.40 Å inwards and 0.83 Å sideways from a site of S, with 2 S at 1.69 and 1.78 Å and 2 Ti at 1.99 and 2.11 Å. Of the host's atoms, these have drawn apart: S–Ti from 2.47 to 2.96 Å.", "largest_moments_μB": ["S 0.33", "C 0.26", "Ti 0.12", "S 0.08"], "Bader_charges_e": ["C -0.90"], "one_electron_levels_in_the_gap_eV": {"HSE06": ["0.99: up, empty, 68% on Ti, 31% on S", "0.73: down, empty, 51% on S, 33% on Ti, 16% on C"], "r²SCAN+rVV10 with spin–orbit coupling": ["0.13: empty"]}, "charge_correction_eV": 0.71, "nearest_atoms": ["C 0.05 -0.41 1.43", "S -0.36 -1.32 2.78", "S -0.09 -0.62 -0.34", "Ti 2.02 -0.56 1.20", "Ti -2.04 -0.59 1.27", "S -0.04 3.29 2.79", "S 1.71 1.90 0.45", "S -1.78 1.88 0.48", "S 1.68 -3.09 0.47", "S -1.81 -3.11 0.45", "S -3.52 0.41 2.85", "S 3.44 0.44 2.82", "Ti -0.05 1.94 -1.27"], "next_states_found": [{"higher_by_eV": {"HSE06": 0.31}, "net_spin_μB": 1, "structure": "One S lies 0.35 Å inwards and 1.00 Å sideways from a site of S, with 1 C at 1.68 Å and 2 Ti at 2.56 Å. One C lies 1.97 Å inwards and 1.09 Å sideways from a site of S, with 2 S at 1.68 Å and 2 Ti at 1.94 and 2.64 Å. A site of S is empty, and around it Ti–Ti is 4.50 Å, against 3.40 Å in the perfect sheet. Those two sites are 2.02 Å apart, in one plane of atoms. Of the host's atoms, these have drawn together: Ti–Ti from 3.40 to 2.96 Å. Of the host's atoms, these have drawn apart: S–Ti from 2.44 to 3.36 Å."}]}, {"charge": 0, "method": "HSE06", "net_spin_μB": 0, "structure": "One C lies 1.36 Å inwards and 0.71 Å sideways from a site of S, with 2 S at 1.74 and 1.86 Å and 2 Ti at 1.96 Å.", "Bader_charges_e": ["C -0.81"], "one_electron_levels_in_the_gap_eV": {"HSE06": [], "r²SCAN+rVV10 with spin–orbit coupling": []}, "nearest_atoms": ["C 0.00 -0.36 1.45", "S 0.00 -1.60 2.67", "S 0.00 -0.69 -0.38", "Ti -1.94 -0.61 1.32", "Ti 1.94 -0.61 1.32", "S 0.00 3.22 2.76", "S -1.74 1.84 0.44", "S 1.74 1.84 0.44", "S -1.74 -3.16 0.44", "S 1.74 -3.16 0.44", "S 3.47 0.38 2.87", "S -3.47 0.38 2.87", "Ti 0.00 1.86 -1.29"], "next_states_found": [{"higher_by_eV": {"HSE06": 0.19}, "net_spin_μB": 0, "structure": "One S lies 0.87 Å outwards and 1.25 Å sideways from a site of S, with 1 C at 1.58 Å and 1 Ti at 2.40 Å. From it, that site's other neighbours are 1 Ti at 3.62 Å. One C lies 0.30 Å inwards and 1.06 Å sideways from a site of S, with 1 S at 1.58 Å and 2 Ti at 2.05 and 2.22 Å. A site of S is empty, and around it Ti–Ti is 3.48 Å, against 3.40 Å in the perfect sheet. Those two sites are 2.02 Å apart, in one plane of atoms."}]}, {"charge": -1, "method": "HSE06", "net_spin_μB": 1, "structure": "One S lies 0.93 Å outwards and 1.25 Å sideways from a site of S, with 1 C at 1.61 Å and 1 Ti at 2.41 Å. From it, that site's other neighbours are 1 Ti at 3.54 Å. One C lies 0.27 Å inwards and 1.06 Å sideways from a site of S, with 1 S at 1.61 Å and 2 Ti at 1.93 and 2.20 Å. A site of S is empty, and around it Ti–Ti is 3.33 Å, against 3.40 Å in the perfect sheet. Those two sites are 2.03 Å apart, in one plane of atoms.", "largest_moments_μB": ["Ti 0.46", "S 0.27", "C 0.20", "Ti -0.06"], "Bader_charges_e": ["S +0.20", "C -1.18"], "one_electron_levels_in_the_gap_eV": {"HSE06": ["0.04: up, filled, 45% on S, 36% on Ti, 19% on C", "0.35: up, filled, 41% on S, 40% on Ti, 19% on C", "0.07: down, filled, 44% on S, 37% on Ti, 19% on C"], "r²SCAN+rVV10 with spin–orbit coupling": ["0.16: filled", "0.22: filled", "0.47: filled"]}, "charge_correction_eV": 0.7, "nearest_atoms": ["S 0.53 0.00 3.75", "C -0.53 0.00 2.53", "Ti -1.90 -0.01 1.17", "Ti 1.42 0.00 1.50", "S -0.23 3.89 2.77", "S -0.23 -3.89 2.77", "S -0.17 0.00 -0.50", "S 3.32 1.00 2.85", "S 3.32 -1.01 2.85", "S 1.46 2.48 0.48", "S 1.46 -2.49 0.48", "S -3.58 1.01 2.77", "S -3.58 -1.01 2.77", "S -1.90 2.50 0.40", "S -1.90 -2.51 0.40"], "next_states_found": [{"higher_by_eV": {"HSE06": 0.16}, "net_spin_μB": 1, "structure": "One C lies 0.57 Å inwards and 0.29 Å sideways from a site of S, with 1 S at 1.70 Å and 2 Ti at 2.02 Å."}]}], "lowest_neutral_shapes_of_the_search": [{"method": "r²SCAN+rVV10, roughly, in the small cell", "above_the_lowest_eV": 0.0, "net_spin_μB": 0, "structure": "One C lies 1.35 Å inwards and 0.71 Å sideways from a site of S, with 2 S at 1.74 and 1.88 Å and 2 Ti at 1.98 Å."}, {"method": "r²SCAN+rVV10, roughly, in the small cell", "above_the_lowest_eV": 0.34, "net_spin_μB": 0, "structure": "One S lies 0.85 Å outwards and 0.98 Å sideways from a site of S, with 1 C at 1.59 Å and 1 Ti at 2.43 Å. From it, that site's other neighbours are 1 Ti at 3.58 Å. One C lies 0.35 Å inwards and 0.74 Å sideways from a site of S, with 1 S at 1.59 Å and 2 Ti at 2.02 and 2.21 Å. A site of S is empty, and around it Ti–Ti is 3.43 Å, against 3.40 Å in the perfect sheet. Those two sites are 2.04 Å apart, in one plane of atoms."}], "the_same_neutral_atoms_as_another_defect": {"lower_by_eV": {"HSE06": 0.41, "r²SCAN+rVV10": 0.49}, "method": "HSE06", "net_spin_μB": 0, "structure": "One S lies 1.31 Å outwards and 1.17 Å sideways from a site of S, with 1 C at 1.59 Å. From it, that site's other neighbours are 1 S at 3.05 Å and 2 Ti at 3.59 and 4.31 Å. One C lies 0.23 Å outwards and 0.67 Å sideways from a site of S, with 2 S at 1.59 and 1.75 Å and 1 Ti at 2.11 Å. A site of S is empty, and around it S–Ti is 2.29 and 2.31 Å, against 2.47 Å in the perfect sheet. Those two sites are 2.98 Å apart, in one plane of atoms."}, "run_times": ["r²SCAN+rVV10 single point in our DFT code (64 atoms): 19 s on 4 vCPUs (AMD EPYC).", "r²SCAN+rVV10 rough relaxations of the search, up to eight in turn, in our DFT code, 20 runs (64 atoms): 74 to 1,066 s each on 4 vCPUs (AMD EPYC 9755).", "relaxations with a learned potential, and not DFT (64 atoms): 10 s on one shared H100.", "r²SCAN+rVV10 single point in our DFT code, 6 runs (192 atoms): 58 to 292 s each on 16 vCPUs (AMD EPYC, AMD EPYC 9755, Intel Xeon Platinum 8488C).", "r²SCAN+rVV10 relaxation in our DFT code, 14 runs (192 atoms): 140 to 758 s each on 16 vCPUs (AMD EPYC 9755, Intel Xeon 6975P-C).", "HSE06 single point in our DFT code (192 atoms): 14 s on one H200.", "HSE06 relaxation in our DFT code, 15 runs (192 atoms): 15 to 50 s each on one H100.", "r²SCAN+rVV10 search for a lower electronic state in our DFT code, 6 runs (192 atoms): 605 to 1,202 s each on 16 vCPUs (AMD EPYC 9755, Intel Xeon 6975P-C).", "HSE06 search for a lower electronic state in our DFT code, 5 runs (192 atoms): 46 to 67 s each on one H100.", "screened hybrid single point in our DFT code (192 atoms): 42 s on one H200.", "screened hybrid single point with a search for a lower electronic state in our DFT code, 4 runs (192 atoms): 59 to 150 s each on one H100.", "rev-vdW-DF2 single point in our DFT code (192 atoms): 39 s on 16 vCPUs (AMD EPYC).", "rev-vdW-DF2 relaxation with a search for a lower electronic state in our DFT code, 4 runs (192 atoms): 165 to 933 s each on 16 vCPUs (AMD EPYC 9755, Intel Xeon 6975P-C).", "r²SCAN+rVV10 spin–orbit single point in our DFT code (192 atoms): 20 s on one H200.", "r²SCAN+rVV10 spin–orbit single point with a search for a lower electronic state in our DFT code, 4 runs (192 atoms): 26 to 50 s each on one H100.", "r²SCAN+rVV10 single point in our DFT code (320 atoms): 13 s on one H200.", "r²SCAN+rVV10 relaxation in our DFT code, 4 runs (320 atoms): 27 to 34 s each on one H100."]}